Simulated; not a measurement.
{"formula": "Ag2NiGaF7", "space_group": "Imma", "property": "Raman spectrum", "method": {"name": "harmonic modes at Γ, from force constants by displacements in r²SCAN+U, and Raman tensors by perturbation theory in PBEsol, with Placzek's formula for a powder's areas at 532 nm and 300 K, off resonance", "program": "The DFT code, with our own scripts for the modes, their symmetries and their areas", "known_error": "In our tests on 11 magnets with a gap, ten of them with a U, half of 62 measured Raman lines were met within 1.2%, and nine in ten within 3.8%."}, "notes": ["Strongest means of largest area. Widths aren't calculated, and a narrow line may stand taller.", "At third order the DFT code takes a magnet only in a GGA without a U, whose gap is usually far too narrow, and the response may then be several times too large. So the lines' areas, the permittivity and any longitudinal frequency are unsettled, and nothing that rests on them counts as a value.", "Only a few kinds of bond are examined in naming a mode's motion, so it may also stretch others.", "Scattering by magnons is left out.", "Wavevectors q are in the reciprocal axes of the conventional cell.", "The remaining notes are on the crystal's structure and ground state.", "In our tests on five chlorides and bromides, the gap in r²SCAN with a U was up to 1.5 eV too narrow. We have tested no fluoride, whose gap may be several eV too narrow.", "r²SCAN+U can choose the wrong magnetic order, or give one to a crystal that really has none."], "caution": "Some of these results are doubtful; see the notes after them.", "values": {"lines_allowed_by_symmetry": 21, "strongest_line_cm-1": null, "strongest_line_percent_of_area": null, "strongest_line_efficiency_1e-9_per_cm_per_sr": null, "total_efficiency_1e-9_per_cm_per_sr": null, "lines": [{"frequency_cm-1": 15, "symmetry": "B1g", "area_percent_of_strongest": null, "kinetic_energy_and_motion": "F 100%"}, {"frequency_cm-1": 89, "symmetry": "B3g", "area_percent_of_strongest": null, "kinetic_energy_and_motion": "F 100%"}, {"frequency_cm-1": 135, "symmetry": "B3g", "area_percent_of_strongest": null, "kinetic_energy_and_motion": "F 100%"}, {"frequency_cm-1": 140, "symmetry": "B2g", "area_percent_of_strongest": null, "kinetic_energy_and_motion": "F 100%"}, {"frequency_cm-1": 143, "symmetry": "Ag", "area_percent_of_strongest": null, "kinetic_energy_and_motion": "F 100%"}, {"frequency_cm-1": 161, "symmetry": "B1g", "area_percent_of_strongest": null, "kinetic_energy_and_motion": "F 100%"}, {"frequency_cm-1": 187, "symmetry": "B2g", "area_percent_of_strongest": null, "kinetic_energy_and_motion": "F 100%"}, {"frequency_cm-1": 214, "symmetry": "Ag", "area_percent_of_strongest": null, "kinetic_energy_and_motion": "F 100%"}, {"frequency_cm-1": 237, "symmetry": "B3g", "area_percent_of_strongest": null, "kinetic_energy_and_motion": "F 100%"}, {"frequency_cm-1": 241, "symmetry": "B1g", "area_percent_of_strongest": null, "kinetic_energy_and_motion": "F 100%"}, {"frequency_cm-1": 300, "symmetry": "Ag", "area_percent_of_strongest": null, "kinetic_energy_and_motion": "F 100%"}, {"frequency_cm-1": 301, "symmetry": "B2g", "area_percent_of_strongest": null, "kinetic_energy_and_motion": "F 100%"}, {"frequency_cm-1": 308, "symmetry": "Ag", "area_percent_of_strongest": null, "kinetic_energy_and_motion": "F 100%"}, {"frequency_cm-1": 318, "symmetry": "B3g", "area_percent_of_strongest": null, "kinetic_energy_and_motion": "F 100%"}, {"frequency_cm-1": 380, "symmetry": "B3g", "area_percent_of_strongest": null, "kinetic_energy_and_motion": "F 100%; stretches Ga–F"}, {"frequency_cm-1": 392, "symmetry": "B2g", "area_percent_of_strongest": null, "kinetic_energy_and_motion": "F 100%; stretches Ni–F"}, {"frequency_cm-1": 410, "symmetry": "Ag", "area_percent_of_strongest": null, "kinetic_energy_and_motion": "F 100%; stretches Ga–F"}, {"frequency_cm-1": 423, "symmetry": "B1g", "area_percent_of_strongest": null, "kinetic_energy_and_motion": "F 100%; stretches Ga–F and Ni–F"}, {"frequency_cm-1": 536, "symmetry": "B2g", "area_percent_of_strongest": null, "kinetic_energy_and_motion": "F 100%; stretches Ni–F"}, {"frequency_cm-1": 567, "symmetry": "B3g", "area_percent_of_strongest": null, "kinetic_energy_and_motion": "F 100%; stretches Ga–F and Ni–F"}, {"frequency_cm-1": 589, "symmetry": "Ag", "area_percent_of_strongest": null, "kinetic_energy_and_motion": "F 100%; stretches Ga–F and Ni–F"}], "optical_modes_by_where_symmetry_allows_them": {"Raman": "6Ag + 4B1g + 5B2g + 6B3g", "infrared": "13B1u + 11B2u + 10B3u", "neither Raman nor infrared": "8Au"}, "mean_electronic_permittivity_in_PBEsol": null}, "structure": {"cell": {"a": 7.264, "b": 10.22, "c": 7.688}, "sites": [["Ag", "4a", 0, 0, 0], ["Ag", "4c", 0.25, 0.25, 0.25], ["Ni", "4d", 0.25, 0.25, 0.75], ["Ga", "4b", 0, 0, 0.5], ["F", "4e", 0, 0.25, 0.8532], ["F", "8h", 0, 0.0906, 0.2832], ["F", "16j", 0.1892, 0.114, 0.5715]], "relaxed_in": "r²SCAN+U (U = 2.4 eV on Ni)", "starting_structure": "a calculated one from the Materials Cloud three-dimensional crystals database, as copied in the data set Massive Atomic Diversity"}, "ground_state": {"method": "r²SCAN+U", "program": "dft", "energy_above_hull_meV_per_atom": 2, "magnetic_order": "antiferromagnetic"}, "notes_on_the_results": {"notes": ["Its lines under 50 cm⁻¹ aren't counted among the strongest, in the shares or in the efficiencies. They lie close to the laser's own line, and their areas go nearly as the inverse square of an unsure frequency. As calculated, and in percent of the strongest line above 50 cm⁻¹, the area is 27 at 15 cm⁻¹.", "By the unsettled areas, the line of largest area above 50 cm⁻¹, at 589 cm⁻¹ and of symmetry Ag, has an efficiency of 114 × 10⁻⁹ per cm and steradian, and 33% of the area of all the lines above 50 cm⁻¹. Together, they have 339 × 10⁻⁹ per cm and steradian.", "The line at 214 cm⁻¹ is 72% as strong as the strongest, so the calculation's error could make them change places.", "In the vibration at 589 cm⁻¹, with the largest move of an atom taken as 0.1 Å, the first-order changes of length include +0.05 to +0.10 Å for Ga–F (1.88 to 1.91 Å long, and changing most at 1.88), −0.09 to 0.00 Å for Ni–F (1.98 to 2.00 Å long, and changing most at 2.00) and −0.03 to 0.00 Å for Ag–F (2.37 to 2.79 Å long, and changing most at 2.37).", "For the three strongest lines above 50 cm⁻¹ by the unsettled areas, the sites with at least 15% of the kinetic energy are: F3 (89%) in the Ag line at 589 cm⁻¹; F1 (74%) and F3 (20%) in the Ag line at 214 cm⁻¹; F3 (61%) and F2 (35%) in the Ag line at 143 cm⁻¹. An element's sites are numbered in the structure's order.", "With a least direct gap of only 0.83 eV in PBEsol, the Raman strengths are rough, and in our test a gap of 1.2 eV gave ZnO the wrong strongest line. They grow fast as a gap narrows, so any error in the gap shows in them, and a laser of 2.33 eV that is near the real gap, or above it, gives other strengths, by resonance.", "The lowest frequency is too near zero to tell whether the crystal would distort, since for such a vibration a real one under 50 cm⁻¹ can't be told from an imaginary one.", "An imaginary mode, B3u at 14i cm⁻¹, isn't Raman-active, and so isn't among the lines.", "Its harmonic spectrum, by frozen waves, has a mode of 23i cm⁻¹ at q = (1/2, 0, 1/2), so the crystal may distort at 0 K, and all of this is for the undistorted structure."]}, "run_times": {"this_property": ["r²SCAN+U finite-difference Γ-point phonons with their ground state (22 atoms, 72 k-points, spin-polarised): 31 min on 16 vCPUs (AMD EPYC).", "PBEsol single point, 2 runs (22 atoms, 45 k-points, spin-polarised): 22 to 24 s each on 4 vCPUs (AMD EPYC).", "PBEsol single point (22 atoms, 5×5×5 k-mesh, spin-polarised): 13 s on 16 vCPUs (AMD EPYC).", "PBEsol DFPT Raman tensors and χ⁽²⁾ with their ground state, 2 runs (22 atoms, spin-polarised): 29 min (4×4×4 k-mesh, 4×4×4 k-mesh for the field's response in a reduced basis) and 88 min (5×5×5 k-mesh, 6×6×6 k-mesh for the field's response in a reduced basis) on 16 vCPUs (AMD EPYC).", "PBEsol single point with band energies, 2 runs (22 atoms, 5×5×5 k-mesh, spin-polarised): 14 s (bands at 5 k-points) and 35 s (bands at 145 k-points) on 16 vCPUs (AMD EPYC).", "Together these used 40 vCPU-hours."]}}